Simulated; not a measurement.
{"formula": "Gd8CrTe13Cl", "space_group": "Cmc2_1", "property": "orbital make-up of the electronic states", "method": {"name": "r²SCAN+rVV10, with Löwdin's projections of the states", "program": "our DFT code", "known_error": "In our tests on 61 crystals, our DFT code and VASP agreed within 0.05 eV on a centre and 1 point on a share nine times in ten, but another choice of orbitals often changes a share by 10 to 60% of itself, and typically moves a centre by 0.1 eV, or by 0.3 for an early metal's d and 0.7 for a metal's p."}, "notes": ["Our DFT code projects the states on free atoms' orbitals, made orthogonal by Löwdin's method, and our own script averages over energy, so counts and shares are approximate.", "A shell's centre is the mean energy of the middle 80% of its filled states, over all its element's atoms, and its marks are the means around their 10% and 90% points. Its count includes its share of the bonds, so a formally empty shell has one too.", "r²SCAN puts Gd's filled 4f states about 3 eV too high, and its empty ones too low.", "Energies are from the Fermi level, and states are counted down to −12 eV, or −17 for Gd 5d, Cr 3d, Te 5s, Te 5p and Cl 3p. A shell may have gaps between its marks, so its centre is a mean and needn't be a level. Weight in a distant band can pull a mark far out, and the centre too.", "Densities of states are of both spins, and are converged to about 5%, except beside narrow peaks and in dips. Those at the Fermi level are averaged over about 0.1 eV, so beside a steep edge they take in its tail.", "The rest of the states lies in shells that aren't named, such as most elements' outer s, or in no orbital, as between the atoms. Most metals' empty p shells aren't projected on, so their neighbours' counts and shares take in part of that weight.", "The d shell of Gd is wide enough to take in part of the neighbours' states, so its weight in the filled states and at the Fermi level can be too high.", "These states are calculated without spin–orbit coupling, which would split Gd 4f and Te 5p.", "The remaining notes are on the crystal's structure and ground state.", "r²SCAN+rVV10 can give a metal moments that are too large, or that the real one lacks, and can choose the wrong order."], "caution": "The crystal's structure or ground state is in some doubt; see the notes after the results.", "structure": {"cell": {"a": 4.202, "b": 26.545, "c": 23.813}, "sites": [["Gd", "4a", 0, 0.0183, 0], ["Gd", "4a", 0, 0.0524, 0.3336], ["Gd", "4a", 0, 0.1074, 0.1621], ["Gd", "4a", 0, 0.1479, 0.4953], ["Gd", "4a", 0, 0.275, 0.1826], ["Gd", "4a", 0, 0.307, 0.5097], ["Gd", "4a", 0, 0.368, 0.3427], ["Gd", "4a", 0, 0.4406, 0.1747], ["Cr", "4a", 0, 0.2911, 0.8369], ["Te", "4a", 0, 0.0624, 0.7771], ["Te", "4a", 0, 0.1309, 0.9407], ["Te", "4a", 0, 0.1438, 0.6366], ["Te", "4a", 0, 0.1733, 0.2733], ["Te", "4a", 0, 0.2027, 0.7799], ["Te", "4a", 0, 0.2437, 0.4011], ["Te", "4a", 0, 0.2745, 0.0426], ["Te", "4a", 0, 0.3044, 0.6426], ["Te", "4a", 0, 0.3771, 0.8971], ["Te", "4a", 0, 0.4144, 0.5631], ["Te", "4a", 0, 0.4342, 0.0371], ["Te", "4a", 0, 0.4494, 0.7363], ["Te", "4a", 0, 0.4819, 0.3993], ["Cl", "4a", 0, 0.0007, 0.6313]], "relaxed_in": "r²SCAN+rVV10", "starting_structure": "a measured one from the Crystallography Open Database"}, "values": {"filled_shells": {"Gd 5d": {"electrons_per_atom": 1.9, "centre_eV": null, "lower_mark_eV": null, "upper_mark_eV": -1.2}, "Gd 4f": {"electrons_per_atom": 7.1, "centre_eV": -5.84, "lower_mark_eV": -6.0, "upper_mark_eV": -5.7}, "Cr 3d": {"electrons_per_atom": 4.8, "centre_eV": -2.19, "lower_mark_eV": -4.1, "upper_mark_eV": -1.2}, "Te 5s": {"electrons_per_atom": 1.7, "centre_eV": -11.1, "lower_mark_eV": -11.8, "upper_mark_eV": -9.8}, "Te 5p": {"electrons_per_atom": 4.5, "centre_eV": -2.68, "lower_mark_eV": -4.5, "upper_mark_eV": -1.1}, "Cl 3p": {"electrons_per_atom": 5.4, "centre_eV": -5.41, "lower_mark_eV": -6.1, "upper_mark_eV": -3.1}}, "states_at_the_fermi_level_per_eV_per_atom": 0.029, "mean_states_per_eV_per_atom_in_ranges_from_the_fermi_level": {"−1.5 to 0 eV": 0.45, "−0.3 to 0 eV": 0.12, "0 to 0.3 eV": 0.025, "0 to 1.5 eV": 1.7}, "shares_at_the_fermi_level_percent": {"Te 5p": 72, "Gd 5d": 19, "Gd 4f": 4, "Te 5s": 1, "Cr 3d": 1, "the rest": 5}, "states_at_the_fermi_level_per_eV_per_atom_of_its_element": {"Gd 5d": 0.016, "Gd 4f": 0.003, "Cr 3d": 0.004, "Te 5s": 0.0, "Te 5p": 0.037, "Cl 3p": 0.002}}, "ground_state": {"method": "r²SCAN+rVV10", "program": "our DFT code", "energy_above_hull_meV_per_atom": 0, "magnetic_order": "antiferromagnetic", "kind_of_order_is_decided_in_this_method": false}, "notes_on_the_results": {"notes": ["Part of Gd 5d lies far down, among the s bands, which pull its lower mark down to −9.8 eV, and can pull its centre too, which comes out at −3.30 eV, so neither is given as a value.", "Within 1.5 eV of the Fermi level the density of states, per eV and atom and averaged over about 0.1 eV, is highest (8.06) at +1.25 eV. It stays above half of that from +1.12 to +1.38 eV. Within 1.5 eV of the Fermi level it is lowest (0.020) at +0.10 eV.", "The remaining notes are on the crystal's structure and ground state.", "The magnetic order is undecided, since the lowest states are too close to rank with confidence.", "The ground state's bands, in r²SCAN+rVV10, touch or overlap only slightly, and that functional can close a real gap."]}, "run_times": {"this_property": ["Our DFT code, r²SCAN+rVV10 single point with density of states (46 atoms, 243 k-points, 768-point k-mesh for the density of states, spin-polarised): 3.0 h on 32 vCPUs (Intel Xeon)."]}}